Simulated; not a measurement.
{"formula": "La3Ti2O7", "space_group": "I4/mmm", "property": "surface energy and work function", "of": {"face": "(0 0 1)", "terminations": ["La, with O at 0.35 Å beneath it as cut", "TiO2, with LaO at 1.99 Å beneath it as cut"]}, "method": {"name": "r²SCAN on a slab", "program": "dft", "known_error": "In our r²SCAN tests on four faces of Fe and Ni, work functions were 0.25 to 1.0 eV too low, and Fe's mean surface energy matched measurement; other magnets' are untested."}, "notes": ["The slab was started in the crystal's magnetic order, and no other was tried at the face.", "The surface stress is rough: in our test on one face of a metal, it went from 0.8 to 1.9 N/m with the mesh and the thickness.", "The moments are sizes, for each element's outermost atoms, however deep those lie. Each is within a sphere whose radius is about 0.4 of its atom's shortest bond, so a change in that bond at the face changes the value by that alone.", "The cut breaks 26.0 La–O (2.66 Å) and 6.5 Ti–O (2.15 Å) bonds per nm², for the two new faces together.", "The slab's two sides differ, so its energy and stress are their means, and any pair of numbers is in the order of the terminations.", "The slab's atoms weren't shaken in DFT, so any distortion that orders the orbitals at the face may have been missed. In our tests with a U on six faces whose ions have a choice of orbitals, shaking lowered two surface energies, by 12 and 23%.", "The slab is bare and stoichiometric. A learned potential (PET-OMat) chose its cut and starting positions, from which r²SCAN relaxed it, with its middle held. A reconstruction may have been missed, and no other thickness was tried.", "The remaining notes are on the crystal's structure and ground state.", "Without a U, r²SCAN can turn an insulating oxide or halide with moments into a metal.", "r²SCAN can give a metal moments that are too large, or that the real one lacks, and can choose the wrong order."], "caution": "Some of these results are doubtful; see the notes after them.", "structure": {"cell": {"a": 3.924, "c": 20.527}, "sites": [["La", "2a", 0, 0, 0], ["La", "4e", 0, 0, 0.1846], ["Ti", "4e", 0, 0, 0.4032], ["O", "2b", 0, 0, 0.5], ["O", "4e", 0, 0, 0.2984], ["O", "8g", 0, 0.5, 0.0973]], "relaxed_in": "r²SCAN", "starting_structure": "a calculated one from the Alexandria database", "slab": {"atoms": 48, "thickness_A": 20.5, "surface_cell": {"a": 3.92, "b": 7.85, "gamma": 90.0}}}, "values": {"mean_surface_energy_J_per_m2": 1.17, "work_function_eV": [2.82, 2.11], "mean_tensile_surface_stress_averaged_over_directions_N_per_m": 0.6, "outer_atoms_move_out_from_slab_middle_A": [{"La": {"least": -0.08, "greatest": 0.09}}, {"Ti": -0.15, "O": -0.17}], "moment_within_spheres_of_topmost_atoms_μB": [{"Ti": 0.46}, {"Ti": 0.31}], "their_moment_within_spheres_in_the_crystal_μB": [{"Ti": 0.43}, {"Ti": 0.43}]}, "ground_state": {"method": "r²SCAN", "program": "dft", "energy_above_hull_meV_per_atom": 73, "magnetic_order": "antiferromagnetic"}, "notes_on_the_results": {"notes": ["Those differ slightly, which adds to the error of any difference between the runs, and can by itself fail a check.", "Relaxing doubles the face's cell.", "It moves La atoms by up to 1.0 Å, so the values are of a face that has rearranged, and may no longer end as it was cut.", "In r²SCAN+U (U = 1.4 eV on Ti) the crystal is a metal. Here it's relaxed and cut without the U, which our slabs keep only for closed shells, or for magnets with a clear gap. The slab's d or f electrons may still have settled in other orbitals than the crystal's, which isn't checked directly.", "Another cut of this face gives 1.24 J/m²."]}, "run_times": {"this_property": ["The learned potential PET-OMat, first guess at the structure, which DFT may not use (12 atoms): 7 s on 4 vCPUs (Intel Xeon).", "The learned potential PET-OMat, screening and relaxations of candidate slabs, 4 runs: from 88 s (at most 96 atoms, 1 face) to 7.1 min (at most 96 atoms, 13 faces) on 16 vCPUs (AMD EPYC), summing to 15 min.", "r²SCAN relaxation in a fixed cell, 3 runs (spin-polarised, cell with vacuum): from 4.8 min (48 atoms, 50 k-points, 6 steps) to 17 min (72 atoms, 20 k-points, 8 steps) on 16 vCPUs (AMD EPYC), summing to 34 min.", "r²SCAN single point, 9 runs (spin-polarised): from 68 s (12 atoms, 1,372 k-points) to 12 min (72 atoms, 42 k-points, cell with vacuum) on 16 vCPUs, summing to 47 min.", "r²SCAN relaxation in a fixed cell, 2 runs (spin-polarised, cell with vacuum): 9.8 min (24 atoms, 100 k-points, 5 steps) and 39 min (36 atoms, 40 k-points, 11 steps) on 16 vCPUs (AMD EPYC).", "r²SCAN single point (24 atoms, 196 k-points, spin-polarised, cell with vacuum): 5.5 min on 16 vCPUs (Intel Xeon).", "Together these used 40 vCPU-hours.", "These runs were for 5 cuts of its faces together."]}}